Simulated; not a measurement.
{"material": "amorphous SiO₂/largely crystalline HfO₂ with an oxide layer of Gd", "family": "dipole layers between amorphous silica and largely crystalline hafnia", "design": {"dopant": "Gd", "codopant": null, "share": 50}, "added_cations_1e14_per_cm2": {"Gd": 7.26}, "method": "Learned potentials made this structure. NEP89 quenched the two films, and PET-MAD relaxed them, and then, with every mass set to 25 u, melted the middle of the stack at 5000 K, held it at 3200 K for 4.5 ps, cooled it to 1400 K in 9 ps and then to 100 K, and relaxed it. r²SCAN in VASP at 420 eV (PAW, Γ point, dipole correction) then relaxed it for up to 12 steps, towards 0.12 eV/Å. Atoms tagged 0 stayed where the potentials put them, and those tagged 2 moved as one body. A threshold shift is the vacuum step of a blank, which is the same stack with a layer of HfO₂, less this stack's. The learned potential is poor for open 4f shells, so it melted Y in place of Gd, and only the DFT relaxation tells the two apart. There Gd is trivalent, with its 4f electrons held in the core, so their levels are left out of the gap. Our DFT code has no PAW file of Eu, Gd or Yb with 4f in the core, so VASP calculated these cells. The undoped ones are our DFT code's.", "check_against_measurements": "This method missed its check: for six elements, differences between mean shifts were 0.32 V off, where 0.25 was allowed and predicting no change gives 0.44. That supports a large change's direction, and not its size. The other quantities are unchecked. Measured with Gd alone, in other stacks: about −0.35 V from a cap of unknown dose, though +0.11 V without the gate's silicon overlayer (Caraveo-Frescas et al., Applied Physics Letters, 2012).", "limits": "There is no silicon channel, gate metal or fixed charge, and the layer was put at the interface by hand. The potentials have no explicit long-range electrostatics. PET-MAD's energies favour large dipoles more than r²SCAN's do, so it probably exaggerates differences between layers. The slab's free faces can set its gap. The melt's height is fixed by an assumed volume for each oxide, which the added thickness mostly repeats.", "note": "This is one small glass. Its step scatters from glass to glass by 0.6 to 1.2 V, depending on the layer, so only the mean of many is a prediction. A state's shares are of its weight inside VASP's PAW spheres, and another division would give other shares.", "zero_of_the_shifts": "The blank only adds HfO₂ to HfO₂, which should shift nothing, yet its vacuum step lies 0.26 ± 0.05 V from that of the stack with no layer, for an unknown cause. So the zero of these shifts is unsure by about that much, and those from the blank were mostly more negative than the measured ones.", "threshold_shift_of_all_cells_V": {"mean": -0.396, "standard_error": 0.07, "cells": 127, "mean_from_the_stack_with_no_layer": -0.132}, "r2SCAN": {"vacuum_step_hafnia_less_silica_eV": 0.022, "slab_gap_eV": 4.373, "highest_filled_state_shares": {"Si": 0.0, "O": 0.93, "Hf": 0.06, "Gd": 0.01}, "lowest_empty_state_shares": {"Si": 0.01, "O": 0.16, "Hf": 0.66, "Gd": 0.17}, "threshold_shift_V": -0.418, "largest_force_left_eV_per_angstrom": 0.051, "dopants": {"Gd": {"effective_coordination_number": 5.49, "oxygen_bond_angstrom": 2.336, "share_of_its_oxygens_on_Si": 0.66, "share_of_its_oxygens_on_Hf": 0.5}}, "Si_O_Si_bridges": 38, "oxygens_on_one_Si": 20, "O_O_bonds": 0}, "structure_from_the_learned_potentials": {"cell_angstrom": [10.5, 10.5, 30.0], "elements": "Si O O Si Si Si Si O O Si Si O Si O O O O O O Si O O Si O O O O Si O Si O Si O O O O O O Si O O O Si O Si O Si Si O Si O Si Si O O Si O O O O O O O Si O Si O O O O O O O O O O Hf O O O O O O Hf Hf O Hf Hf Hf Hf O Hf O O Hf Hf Hf O O O O O O Hf Hf O O O O O O O Hf O O Hf O O O O O Hf O Hf O O O O O O O Hf O Hf O Hf Hf O O O Hf O Hf Hf O O O Gd Gd O Gd Gd O Gd O O Gd O Gd O O Gd O O", "tags": "11100111110010101000110110011010100010101011100001110010100110110111010111121121121111111211121121112122112111212211122121112212122112112111221111111111111111111111", "positions_angstrom": [[0.388, 3.333, 12.296], [2.96, 5.425, 10.259], [3.575, 8.247, 13.296], [3.596, 3.694, 6.507], [5.059, 10.08, 8.327], [5.597, 6.044, 12.695], [0.032, 8.872, 13.199], [1.75, 3.801, 13.027], [0.408, 1.992, 11.371], [7.713, 9.904, 12.412], [6.963, 6.134, 8.094], [6.933, 4.547, 8.385], [10.18, 0.557, 11.157], [4.485, 0.013, 5.116], [4.176, 5.415, 13.152], [4.47, 0.942, 7.631], [4.498, 0.614, 11.269], [0.477, 1.61, 7.774], [4.698, 9.013, 7.179], [1.615, 8.083, 6.966], [6.253, 2.672, 10.43], [10.106, 5.881, 9.24], [4.222, 6.594, 6.46], [8.792, 8.915, 13.242], [8.637, 6.316, 11.415], [10.227, 4.294, 7.116], [6.672, 10.283, 8.493], [3.298, 7.767, 14.813], [5.05, 2.601, 12.727], [5.058, 1.201, 6.113], [6.794, 4.938, 12.758], [3.952, 9.093, 5.715], [10.073, 0.082, 9.628], [4.401, 7.62, 5.179], [2.312, 8.982, 5.756], [0.42, 6.954, 6.893], [6.723, 3.698, 17.573], [8.428, 6.353, 7.392], [3.006, 4.07, 9.406], [5.656, 6.439, 7.202], [8.632, 0.648, 11.763], [4.059, 3.789, 8.054], [4.78, 2.172, 11.142], [3.56, 2.914, 10.425], [7.363, 3.316, 9.354], [4.502, 2.638, 5.663], [7.608, 0.792, 7.594], [0.862, 3.185, 7.591], [8.03, 2.126, 8.466], [6.007, 8.078, 10.363], [6.36, 1.365, 16.173], [9.434, 5.272, 10.565], [9.959, 5.845, 7.632], [2.048, 3.235, 6.491], [6.99, 9.011, 11.284], [10.395, 0.1, 8.028], [6.872, 7.197, 9.31], [1.39, 3.783, 9.018], [3.802, 5.15, 5.858], [3.245, 9.159, 15.662], [0.445, 9.933, 12.025], [8.996, 0.065, 7.165], [0.56, 9.291, 14.631], [6.386, 2.958, 16.121], [0.916, 9.347, 7.767], [6.132, 7.333, 15.373], [8.522, 3.876, 10.37], [4.888, 9.051, 9.643], [6.688, 1.162, 6.278], [0.216, 4.721, 11.432], [2.917, 7.122, 7.374], [5.355, 6.947, 11.354], [3.947, 0.244, 20.858], [1.444, 3.656, 20.243], [6.68, 1.99, 20.168], [6.798, 0.302, 24.884], [8.091, 2.94, 19.023], [6.297, 8.865, 15.89], [8.728, 6.078, 23.243], [5.852, 5.991, 18.782], [3.063, 2.885, 18.131], [9.992, 4.038, 22.502], [9.868, 9.536, 17.606], [4.607, 9.204, 17.327], [7.712, 5.872, 17.976], [9.719, 6.196, 17.51], [9.721, 3.262, 15.46], [5.194, 7.108, 20.324], [0.289, 2.444, 21.641], [5.325, 5.878, 23.753], [9.173, 7.571, 21.1], [5.584, 2.336, 21.926], [1.07, 1.415, 17.978], [3.638, 9.47, 23.711], [10.244, 0.34, 19.104], [10.384, 5.997, 21.892], [7.664, 7.656, 22.537], [3.646, 5.491, 20.014], [9.497, 3.438, 17.478], [3.3, 0.074, 17.812], [6.71, 4.88, 24.727], [7.178, 6.293, 15.972], [0.43, 7.579, 23.007], [5.558, 9.921, 23.693], [2.264, 6.969, 19.298], [6.47, 8.555, 20.932], [7.472, 2.745, 22.794], [3.363, 7.728, 21.193], [6.12, 6.221, 21.919], [8.889, 10.123, 20.489], [2.05, 2.541, 22.628], [0.642, 9.051, 19.954], [2.802, 0.613, 22.456], [6.123, 7.949, 23.863], [4.14, 2.777, 20.522], [6.975, 10.415, 20.067], [7.922, 7.723, 18.563], [6.443, 0.334, 22.076], [4.684, 4.165, 22.73], [8.293, 0.917, 18.384], [3.571, 6.61, 24.255], [2.997, 4.192, 21.537], [4.04, 7.871, 18.643], [9.891, 7.805, 18.82], [8.606, 9.336, 23.155], [9.95, 0.87, 22.598], [9.914, 5.401, 14.948], [8.962, 2.465, 24.833], [0.338, 7.344, 12.794], [1.898, 5.704, 22.221], [4.518, 1.356, 23.28], [1.054, 3.452, 18.224], [0.5, 6.324, 19.958], [8.24, 0.994, 23.714], [1.29, 7.643, 17.654], [10.246, 9.311, 21.923], [8.364, 4.121, 23.928], [8.259, 4.797, 19.608], [1.424, 0.918, 20.611], [6.066, 9.969, 18.37], [2.521, 7.737, 23.011], [1.516, 9.668, 22.759], [3.033, 1.267, 19.375], [0.859, 6.012, 16.316], [9.847, 1.287, 15.583], [1.15, 3.85, 16.098], [4.551, 7.028, 15.696], [1.508, 0.226, 15.935], [4.371, 10.426, 13.315], [7.589, 3.313, 15.032], [8.645, 6.427, 13.51], [4.366, 4.55, 17.991], [6.312, 7.199, 13.736], [8.004, 10.438, 16.504], [2.986, 1.206, 14.465], [2.139, 6.646, 14.869], [3.515, 3.308, 14.21], [2.161, 5.328, 17.88], [2.203, 6.034, 12.206], [9.802, 2.299, 19.891], [9.584, 3.178, 13.265], [7.352, 2.808, 12.81], [6.685, 0.22, 13.341], [4.942, 3.679, 15.832]]}, "structure_after_r2SCAN": {"cell_angstrom": [10.5, 10.5, 30.0], "elements": "Si O O Si Si Si Si O O Si Si O Si O O O O O O Si O O Si O O O O Si O Si O Si O O O O O O Si O O O Si O Si O Si Si O Si O Si Si O O Si O O O O O O O Si O Si O O O O O O O O O O Hf O O O O O O Hf Hf O Hf Hf Hf Hf O Hf O O Hf Hf Hf O O O O O O Hf Hf O O O O O O O Hf O O Hf O O O O O Hf O Hf O O O O O O O Hf O Hf O Hf Hf O O O Hf O Hf Hf O O O Gd Gd O Gd Gd O Gd O O Gd O Gd O O Gd O O", "tags": "11100111110010101000110110011010100010101011100001110010100110110111010111121121121111111211121121112122112111212211122121112212122112112111221111111111111111111111", "positions_angstrom": [[0.505, 3.398, 12.179], [2.971, 5.542, 10.117], [3.74, 8.323, 13.152], [3.596, 3.694, 6.507], [5.059, 10.08, 8.327], [5.687, 6.044, 12.602], [0.085, 8.917, 13.148], [1.875, 3.853, 12.888], [0.5, 2.053, 11.256], [7.778, 9.957, 12.332], [6.963, 6.134, 8.094], [6.933, 4.547, 8.385], [10.266, 0.615, 11.126], [4.485, 0.013, 5.116], [4.264, 5.457, 13.087], [4.47, 0.942, 7.631], [4.521, 0.703, 11.142], [0.477, 1.61, 7.774], [4.698, 9.013, 7.179], [1.615, 8.083, 6.966], [6.298, 2.735, 10.432], [10.161, 5.935, 9.215], [4.222, 6.594, 6.46], [8.855, 8.982, 13.164], [8.648, 6.372, 11.33], [10.227, 4.294, 7.116], [6.672, 10.283, 8.493], [3.524, 7.847, 14.677], [5.082, 2.605, 12.732], [5.058, 1.201, 6.113], [6.862, 4.925, 12.655], [3.952, 9.093, 5.715], [10.119, 0.07, 9.626], [4.401, 7.62, 5.179], [2.312, 8.982, 5.756], [0.42, 6.954, 6.893], [7.022, 3.945, 17.422], [8.428, 6.353, 7.392], [3.01, 4.126, 9.38], [5.656, 6.439, 7.202], [8.711, 0.704, 11.703], [4.059, 3.789, 8.054], [4.814, 2.266, 11.132], [3.601, 3.063, 10.466], [7.402, 3.336, 9.352], [4.502, 2.638, 5.663], [7.608, 0.792, 7.594], [0.862, 3.185, 7.591], [8.03, 2.126, 8.466], [6.042, 8.108, 10.323], [6.657, 1.591, 15.99], [9.475, 5.319, 10.523], [9.959, 5.845, 7.632], [2.048, 3.235, 6.491], [7.02, 9.065, 11.227], [10.395, 0.1, 8.028], [6.909, 7.257, 9.251], [1.39, 3.783, 9.018], [3.802, 5.15, 5.858], [3.49, 9.248, 15.513], [0.542, 10.036, 12.043], [8.996, 0.065, 7.165], [0.582, 9.241, 14.618], [6.676, 3.189, 15.982], [0.916, 9.347, 7.767], [6.308, 7.457, 15.204], [8.604, 3.904, 10.308], [4.88, 9.056, 9.636], [6.688, 1.162, 6.278], [0.27, 4.807, 11.378], [2.917, 7.122, 7.374], [5.413, 6.936, 11.264], [4.263, 0.497, 20.623], [1.762, 3.921, 20.026], [6.989, 2.263, 19.962], [7.114, 0.575, 24.65], [8.405, 3.203, 18.841], [6.436, 9.006, 15.671], [9.044, 6.352, 23.01], [6.191, 6.307, 18.597], [3.383, 3.128, 17.913], [10.308, 4.311, 22.269], [10.248, 9.826, 17.436], [4.876, 9.45, 17.147], [8.015, 6.158, 17.79], [10.013, 6.43, 17.385], [10.008, 3.401, 15.311], [5.498, 7.388, 20.132], [0.61, 2.72, 21.439], [5.641, 6.152, 23.52], [9.479, 7.841, 20.878], [5.9, 2.615, 21.708], [1.383, 1.647, 17.841], [3.954, 9.743, 23.478], [10.528, 0.623, 18.959], [10.697, 6.272, 21.68], [7.98, 7.93, 22.304], [3.974, 5.754, 19.812], [9.828, 3.65, 17.309], [3.576, 0.297, 17.624], [7.026, 5.153, 24.494], [7.451, 6.503, 15.792], [0.746, 7.853, 22.774], [5.874, 10.194, 23.46], [2.584, 7.192, 19.097], [6.789, 8.822, 20.692], [7.788, 3.018, 22.56], [3.674, 7.996, 20.971], [6.428, 6.502, 21.693], [9.172, 10.39, 20.312], [2.366, 2.815, 22.395], [0.921, 9.356, 19.772], [3.118, 0.887, 22.222], [6.439, 8.222, 23.63], [4.435, 3.03, 20.317], [7.279, 10.691, 19.85], [8.261, 8.051, 18.261], [6.759, 0.607, 21.842], [5.0, 4.439, 22.496], [8.582, 1.164, 18.227], [3.887, 6.883, 24.022], [3.312, 4.455, 21.324], [4.334, 8.1, 18.429], [10.214, 8.085, 18.635], [8.922, 9.609, 22.921], [10.266, 1.143, 22.365], [10.172, 5.508, 14.857], [9.278, 2.739, 24.599], [0.401, 7.414, 12.676], [2.214, 5.978, 21.987], [4.834, 1.629, 23.046], [1.376, 3.67, 18.032], [0.82, 6.626, 19.766], [8.556, 1.268, 23.48], [1.583, 7.886, 17.462], [10.559, 9.583, 21.73], [8.68, 4.394, 23.695], [8.56, 5.066, 19.396], [1.747, 1.205, 20.42], [6.373, 10.206, 18.14], [2.837, 8.01, 22.778], [1.832, 9.942, 22.526], [3.332, 1.523, 19.16], [1.095, 6.196, 16.172], [10.045, 1.428, 15.459], [1.478, 4.001, 15.896], [4.754, 7.06, 15.56], [1.609, 0.197, 15.913], [4.436, 10.546, 13.232], [7.894, 3.568, 14.934], [8.745, 6.413, 13.457], [4.682, 4.845, 17.768], [6.433, 7.231, 13.583], [8.245, 10.562, 16.379], [3.025, 1.281, 14.422], [2.336, 6.764, 14.714], [3.515, 3.403, 14.31], [2.415, 5.551, 17.696], [2.312, 6.145, 12.114], [10.103, 2.57, 19.71], [9.725, 3.241, 13.169], [7.44, 2.781, 12.799], [6.769, 0.316, 13.243], [5.24, 3.889, 15.663]]}, "run_times": ["melt and quench of 2 cells with the learned potential PET-MAD, 64 runs (164 atoms): 2,354 to 4,982 s each on 4 vCPUs (AMD EPYC, Intel Xeon).", "r²SCAN relaxation in VASP, 128 runs (164 atoms): 1,077 to 14,718 s each on 16 vCPUs (AMD EPYC, Intel Xeon).", "HSE06 single point in VASP, 4 runs (164 atoms): 1,086 to 1,858 s each on 16 vCPUs (AMD EPYC)."]}